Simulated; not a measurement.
{"formula": "TiMnRuRh", "space_group": "F-43m", "property": "optical response and colour of a metal", "method": {"name": "r²SCAN", "program": "dft", "known_error": "In our tests on 21 metals, its reflectance near 633 nm missed the measured one by 4 percentage points in the median, but by 19 to 28 in copper, TiN and AuAl₂, and in an earlier test by 38 in VN."}, "notes": ["The spectrum is that of independent particles, without local fields or spin–orbit coupling. The free electrons' damping isn't calculated, but taken as 0.1 eV. The transitions between bands are smeared by 0.1 eV, and their lifetimes, which would smooth peaks and dips, are left out.", "A reflectance is a flat surface's at normal incidence, and the colour is that of its mirror reflection in daylight. They and ε are means over polarisations. The film is free-standing and has that mean ε, and the sunlight is AM1.5G. The sphere is far smaller than the wavelength, and a value for a range is a mean over photon energy. The dip is the lowest clear local minimum from 390 to 750 nm, and its place is only rough.", "These are the figures of the magnetic order that is given, and can change much with that order. The plasma energy and colour can be far off if the moments are false. Its magnetic order, with its orbitals, has less symmetry than the structure, and so adds to any difference between polarisations. Domains, or warmth, would average that part out.", "The lowest plasmon is taken as the first energy at which ε₁ rises through zero with an ε₂ under 2, or under 5 if that zero is sharp. The strongest peak of energy loss can lie far higher. Over 8 eV ε₁ often grazes zero, so the plasmon can be many eV wide, and another zero could have counted. Its energy hasn't been tested against measurement.", "The remaining notes are on the crystal's structure and ground state.", "r²SCAN can give a metal moments that are too large, or that the real one lacks, and can choose the wrong order."], "caution": "The crystal's structure or ground state is in some doubt; see the notes after the results.", "values": {"unscreened_plasma_energy_of_free_electrons_eV": 3.81, "polarisation_of_plasmon_and_onset": "in the direction in which the crystal conducts best", "lowest_plasmon_eV": 9.98, "interband_onset_eV": null, "reflectance_percent": {"450 nm": 57, "550 nm": 58, "633 nm": 57, "650 nm": 56}, "permittivity_at_633_nm": {"ε1": 9.9, "ε2": 30}, "dip_in_reflectance": {"wavelength_nm": 660, "reflectance_percent": 56}, "interband_ε2": {"0.5 eV": 59, "0.75 eV": 22, "1 eV": 35, "1.25 eV": 39, "1.5 eV": 32, "2 eV": 31, "3 eV": 28, "5 eV": 9.8}, "colour_CIELAB": {"L*": 80, "a*": 0, "b*": 0, "C*": 0}, "sunlight_absorbed_by_an_opaque_piece_percent": 41, "daylight_through_a_10_nm_film_percent": 14, "width_of_hyperbolic_range_eV": null, "absorption_of_a_small_sphere_in_water_um2_per_um3": {"400 to 700 nm": 8.4, "700 to 1350 nm": 3.5}, "mean_interband_ε2_from_800_to_2500_nm": 35}, "structure": {"cell": {"a": 6.099}, "sites": [["Ti", "4a", 0, 0, 0], ["Mn", "4b", 0.5, 0.5, 0.5], ["Ru", "4c", 0.25, 0.25, 0.25], ["Rh", "4d", 0.75, 0.75, 0.75]], "relaxed_in": "r²SCAN", "starting_structure": "a calculated one from the Alexandria database"}, "ground_state": {"method": "r²SCAN", "program": "dft", "energy_above_hull_meV_per_atom": 56, "magnetic_order": "antiferromagnetic"}, "notes_on_the_results": {"notes": ["The free electrons' plasma energy is 3.81 eV (3.9 at 35° from a, 3.9 at 45° from b and 3.5 at 55° from b). The plasmon is given for light polarised in the direction in which the crystal conducts best. That polarisation's ε₁ first rises through zero at 0.79 eV, but with an ε₂ of 23 that is too damped to count as a plasmon. The lowest zero that is sharp, or has little loss, is the plasmon at 9.98 eV.", "Up to 8 eV, the mean ε₂ of the transitions between bands has a local peak of 43 at 1.2 eV. For light polarised in the direction in which the crystal conducts best, the ε₂ of the transitions between bands is already over 1 at 0.3 eV, the lowest energy that is looked at, so no onset is given. A clear window, in which it stays under 1 just above the plasmon, is looked for only where the plasmon lies under 5 eV.", "At 633 nm, depending on the polarisation, the reflectance runs from 56 to 58%, a contrast of 2 points.", "The absorption of a small sphere of it in water has no strong, clear peak between 0.5 and 5 eV, but rises to 48 μm² per μm³ by 5 eV. The sphere's plasmon needs ε₁ near −3.5 and a small ε₂.", "From 2.98 eV to 3.18 eV, ε₁ is negative for one polarisation and positive for another. But to count as hyperbolic it has to be larger in size than ε₂ in both, and no such range is 0.05 eV wide. Within that stretch it comes nearest at 3.11 eV, where ε is −2.0 + 29i at 45° from a and 2.0 + 26i at 55° from b.", "The order of its spins splits polarisations that the structure makes alike, so its contrast between polarisations and any hyperbolic range may owe something to that order, and aren't given as values.", "The remaining notes are on the crystal's structure and ground state.", "In its magnetic order, a distortion strains the crystal by up to 0.3% and shifts atoms by up to 0.02 Å, which is averaged out in the structure that is given."]}, "run_times": {"this_property": ["r²SCAN single point with independent-particle optics (8 atoms, 2,048 k-points, 137 bands, k·p interpolation between the k-points, spin-polarised): 3.2 min on 16 vCPUs (Intel Xeon)."]}}